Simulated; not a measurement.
{"formula": "Rb4NaNp3Se8", "space_group": "R-3m", "property": "magnetic ground state among collinear orders", "method": {"name": "r²SCAN+rVV10", "program": "dft", "known_error": "On compounds of Ce, Yb and the actinides in our tests, it told rightly whether a magnet has a net moment or is an antiferromagnet in 29 of 41, and gave moments to 30 of 43 that have no magnetic order."}, "notes": ["The moments are spins alone, and a site's is that within a sphere whose radius is about 0.4 of its atom's shortest bond.", "A label such as Se1 counts that element's sites, in the structure's order.", "The values with spin–orbit coupling rest on a further run, with no atom moved and the spins started along c. All the others leave it out. A small change in an actinide's spin doesn't show that the coupling matters little.", "The polarisation is averaged over about 0.1 eV.", "A partly filled 5f shell has several states in r²SCAN, and a calculation can end in one that is up to 0.1 eV per atom above the lowest, with another gap and another ranking of the magnetic orders.", "The moments on neptunium are the spins alone, without the orbital moment, which opposes the spin and is usually as large or larger. The real moments on neptunium, and their order, may be quite different, or they may vanish.", "r²SCAN+rVV10 can give a metal moments that are too large, or that the real one lacks, and can choose the wrong order."], "caution": "Some of these results are doubtful; see the notes after them.", "values": {"magnetic_order": "ferromagnetic", "kind_of_order_is_decided_in_this_method": false, "net_moment_μB_per_formula_unit": 10.0, "magnetisation_T": 0.23, "site_moments_μB": {"Np": [3.42, 3.16], "Se1": -0.06, "Se2": -0.09}, "spin_polarisation_at_fermi_level_percent": 100, "whole_band_gap_of_the_insulating_spin_eV": 2.31, "with_spin_orbit": {"sizes_of_spin_moments_μB": {"Np": {"from": 2.97, "to": 3.24}}, "net_spin_moment_μB_per_formula_unit": 9.62}, "without_it_on_the_same_k_points": {"sizes_of_spin_moments_μB": {"Np": {"from": 3.13, "to": 3.4}}, "net_spin_moment_μB_per_formula_unit": 10.0}, "list_of_orders_from_another_structure_or_filling": [{"order": "spins opposed in 2/3 of the Np–Np pairs at 4.27 Å and 2/3 at 8.24 Å", "energy_meV_per_magnetic_atom": -75}, {"order": "spins opposed in 2/3 of the Np–Np pairs at 4.27 Å and 1/3 at 8.24 Å", "energy_meV_per_magnetic_atom": -55}, {"order": "parallel spins", "energy_meV_per_magnetic_atom": 0}, {"order": "spins opposed in none of the Np–Np pairs at 4.27 Å and all at 8.24 Å", "energy_meV_per_magnetic_atom": 0.7}]}, "structure": {"cell": {"a": 8.567, "c": 23.522}, "sites": [["Rb", "3a", 0, 0, 0], ["Rb", "9e", 0.5, 0, 0], ["Na", "3b", 0, 0, 0.5], ["Np", "9d", 0.5, 0, 0.5], ["Se", "6c", 0, 0, 0.2333], ["Se", "18h", 0.1589, 0.8411, 0.1014]], "relaxed_in": "r²SCAN+rVV10", "starting_structure": "a calculated one from the Alexandria database"}, "ground_state": {"method": "r²SCAN+rVV10", "program": "dft", "energy_above_hull_meV_per_atom": 17}, "notes_on_the_results": {"notes": ["By their coarse meshes of k-points, the list's energies can be several meV off.", "The magnetic order is undecided, since an order that lay near or below parallel spins in rougher runs has no final run on this structure. The values are for the lowest that has one.", "This is the lowest state found from four collinear starts. The list's distances and energies, per Np, are from rougher runs with fewer k-points, on the structure to which parallel spins first relaxed. With the two compared states relaxed and with the full k-points, the best other state lies 6.3 meV per Np higher.", "Parallel spins gain 96 meV per Np by a distortion that changes the crystal's symmetry, to which an opposed order led. Much of that gain may come from another filling of the f orbitals, and not from the atoms' moves.", "A distortion to a lower symmetry strains the crystal by up to 0.2% and shifts atoms by up to 0.03 Å, which is averaged out in the structure that is given. Before that averaging, 2/3 of Np has 6 Se (2 at 2.87, 2 at 2.89 and 2 at 2.94 Å) and 1/3 has 6 Se (4 at 2.83 and 2 at 2.91 Å).", "Another order, which lay 0.7 meV per Np above parallel spins in the rougher runs, has no final run on this state's structure. So their lead may be smaller.", "The list is from before parallel spins gained 96 meV per Np, so its differences hold much of that gain, and aren't couplings of the spins.", "It is a half-metal, with its gap in the minority spin. r²SCAN puts the filled 5f levels of neptunium too high and the empty ones too low, which can close a gap, and then makes its magnetic order and spin polarisation unreliable."]}}